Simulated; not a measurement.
{"formula": "YScO2(O2)", "space_group": "Cm", "property": "effective masses", "method": {"name": "r²SCAN without spin–orbit coupling or phonons, as the bare bands' conductivity masses, averaged over each edge's carriers at 300 K", "program": "The DFT code and BoltzTraP2 26.3.1", "known_error": "In our tests against HSE06 with spin–orbit coupling, r²SCAN's mean masses were 8% off for the electrons of 12 semiconductors and 13% off for the holes of nine, which were mostly too light."}, "notes": ["A carrier's mass is the harmonic mean over directions.", "The distance to the next band is the least at one k-point, among the states within 0.1 eV of the edge.", "Coordinates of k are in the reciprocal axes of the conventional cell.", "The remaining notes are on the crystal's structure and ground state.", "The gap in r²SCAN is typically 20 to 30% too narrow, by our tests."], "structure": {"cell": {"a": 6.687, "b": 3.558, "c": 5.945, "beta": 96.06}, "sites": [["Y", "2a", 0, 0, 0], ["Sc", "2a", 0.3608, 0, 0.4551], ["O", "2a", 0.038, 0, 0.3874], ["O", "2a", 0.3278, 0, 0.0969], ["O", "2a", 0.5855, 0, 0.7637], ["O", "2a", 0.7762, 0, 0.6639]], "relaxed_in": "r²SCAN", "starting_structure": "a calculated one from the Alexandria database"}, "values": {"electron_mass_mₑ": 2.2, "electron_masses_by_direction_mₑ": {"at 2° from a": 1.0, "along b": 3.0, "at 2° from the normal to the ab plane": 13}, "electron_density_of_states_mass_mₑ": 6.4, "effective_density_of_conduction_states_at_300_K_per_cm3": 4e+20, "conduction_bottom_at": "near k = (1.02, 0.22, −0.29)", "distance_to_the_next_conduction_band_eV": 0.15, "hole_mass_mₑ": 2.1, "hole_masses_by_direction_mₑ": {"normal to the bc plane": 1.1, "along b": 2.6, "along c": 8.8}, "hole_density_of_states_mass_mₑ": 3.9, "effective_density_of_valence_states_at_300_K_per_cm3": 1.9e+20, "valence_top_at": "near k = (0.92, 0, 0.21)", "distance_to_the_next_valence_band_eV": 0.03}, "ground_state": {"method": "r²SCAN", "program": "dft", "energy_above_hull_meV_per_atom": 76, "magnetic_order": "none"}, "run_times": {"this_property": ["r²SCAN single point with band energies, 6 runs (6 atoms, 128 k-points): from 4 s (bands at 2 k-points) to 11 s (bands at 320 k-points) on 4 vCPUs (AMD EPYC), summing to 50 s.", "BoltzTraP2, band interpolation and Boltzmann transport (6 atoms, 4 bands, 700 irreducible k-points): 14 s on 4 vCPUs (Intel Xeon).", "Together these used 4.3 vCPU-minutes."]}}